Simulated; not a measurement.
{"formula": "GaAs", "space_group": "P6_3mc", "property": "Seebeck coefficient against doping and temperature", "of": {"carriers": "electrons"}, "method": {"name": "Boltzmann equation at a constant relaxation time, on HSE06's bands with spin–orbit coupling, as our own script fitted them to its levels and r²SCAN's", "program": "The DFT code and BoltzTraP2 26.3.1", "known_error": "In our tests on 16 doped crystals with gaps under 1 eV in r²SCAN, it missed 66 measured coefficients by 20 μV/K in the median, and nine in ten by under 70."}, "notes": ["BoltzTraP2 interpolated the bands from 135 k-points that symmetry leaves distinct, and misses further points near the edges by about 2 meV.", "Each mass is that of one parabolic band with as many electrons and the same conductivity or Seebeck coefficient.", "The values without an axis are for grains of all orientations side by side.", "While one sign of carrier conducts, the coefficient depends on how the relaxation time changes with energy, and not on its length. The second set of values has scattering in proportion to the density of states, which in doped crystals missed measurements by more, nearly always falling short, and sometimes had the wrong sign.", "Doping only moves the Fermi level in the static crystal's bands, which is crude at 10²¹ per cm³. Phonon drag and polarons are left out, and whether the crystal can be so doped or so heated isn't calculated."], "caution": "Some of these results are doubtful; see the notes after them.", "values": {"net_doping_per_cm3": [1e+18, 1e+19, 1e+20, 1e+21], "seebeck_coefficient_microvolt_per_K": {"300 K": [-219, -118, -68, null], "600 K": [-378, -217, -136, null], "900 K": [-507, -325, -201, null]}, "seebeck_coefficient_with_scattering_by_density_of_states_microvolt_per_K": {"300 K": [-101, -30, 31, null], "600 K": [-224, -80, -1, null], "900 K": [-322, -146, -32, null]}, "seebeck_coefficient_by_axis_microvolt_per_K": {"a": {"300 K": [-235, -124, -56, null], "600 K": [-385, -216, -121, null], "900 K": [-501, -317, -190, null]}, "c": {"300 K": [-183, -95, -112, null], "600 K": [-356, -218, -181, null], "900 K": [-524, -351, -232, null]}}, "conductivity_over_relaxation_time_1e18_per_ohm_m_s": {"300 K": [0.32, 2.4, 18, null], "600 K": [0.24, 2.2, 16, null], "900 K": [0.19, 1.8, 15, null]}, "conductivity_over_relaxation_time_by_axis_1e18_per_ohm_m_s": {"a": {"300 K": [0.33, 2.8, 21, null], "600 K": [0.27, 2.5, 18, null], "900 K": [0.21, 2.0, 16, null]}, "c": {"300 K": [0.3, 1.5, 12, null], "600 K": [0.18, 1.4, 13, null], "900 K": [0.14, 1.3, 12, null]}}, "undoped_seebeck_coefficient_microvolt_per_K": {"600 K": -757, "900 K": -527}, "undoped_seebeck_coefficient_with_scattering_by_density_of_states_microvolt_per_K": {"600 K": -995, "900 K": -662}, "undoped_seebeck_coefficient_by_axis_microvolt_per_K": {"a": {"600 K": -756, "900 K": -529}, "c": {"600 K": -760, "900 K": -521}}, "undoped_conductivity_over_relaxation_time_1e18_per_ohm_m_s": {"600 K": 1.6e-05, "900 K": 0.0019}, "undoped_conductivity_over_relaxation_time_by_axis_1e18_per_ohm_m_s": {"a": {"600 K": 1.8e-05, "900 K": 0.0022}, "c": {"600 K": 1.2e-05, "900 K": 0.0014}}, "undoped_carriers_of_each_sign_per_cm3": {"600 K": 53000000000000.0, "900 K": 8100000000000000.0}, "fermi_level_above_the_conduction_band_bottom_eV": {"300 K": [0.03, 0.12, 0.32, null], "600 K": [-0.06, 0.08, 0.28, null], "900 K": [-0.18, 0.01, 0.23, null]}, "conductivity_mass_in_electron_masses": {"300 K": [0.088, 0.12, 0.16, null], "600 K": [0.12, 0.13, 0.17, null], "900 K": [0.15, 0.16, 0.19, null]}, "seebeck_mass_in_electron_masses": {"300 K": [0.11, 0.2, 0.5, null], "600 K": [0.2, 0.26, 0.57, null], "900 K": [0.37, 0.42, 0.7, null]}, "highest_power_factor_over_relaxation_time_1e10_W_per_m_K2_s": {"300 K": 18, "600 K": 64, "900 K": 130}, "doping_at_that_power_factor_per_cm3": {"300 K": 4e+20, "600 K": 7e+20, "900 K": 9e+20}, "seebeck_coefficient_at_that_power_factor_microvolt_per_K": {"300 K": -61, "600 K": -86, "900 K": -118}, "with_a_coefficient_of_at_least_100_microvolt_per_K": {"highest_power_factor_over_relaxation_time_1e10_W_per_m_K2_s": {"300 K": 3.4, "600 K": 61}, "doping_at_that_power_factor_per_cm3": {"300 K": 1e+19, "600 K": 5e+20}, "seebeck_coefficient_at_that_power_factor_microvolt_per_K": {"300 K": -101, "600 K": -100}}, "gap_of_these_bands_eV": 1.23}, "structure": {"cell": {"a": 3.994, "c": 6.587}, "sites": [["Ga", "2b", "1/3", "2/3", 0], ["As", "2b", "1/3", "2/3", 0.3739]], "relaxed_in": "r²SCAN", "starting_structure": "a calculated one from the Open Quantum Materials Database"}, "ground_state": {"method": "r²SCAN", "program": "dft", "energy_above_hull_meV_per_atom": 11, "magnetic_order": "none"}, "notes_on_the_results": {"notes": ["The bands are r²SCAN's, corrected by a fit to HSE06's own levels at 52 k-points. Near the edges the fit misses a point that is left out of it by about 6 meV, on average.", "The bands have a gap of 1.23 eV, against a gap of 0.86 eV in r²SCAN with spin–orbit coupling.", "Within 0.3 eV of their bottom, the conduction bands have minima at Γ (one valley).", "The undoped values hang on the gap, and the coefficient above all on the assumption that electrons and holes have the same relaxation time. At 600 and 900 K they hold only for a perfect crystal, since a real one's defects can outnumber so few carriers. At 600 K the coefficient can be tens of μV/K off, since the sums count no state over 18 kT from the Fermi level. At 300 K the gap is too wide for the sums to give them.", "A null Seebeck coefficient at one doping is where the Fermi level would lie over 0.5 eV beyond the gap, which wasn't calculated.", "The highest power factor is sought among the dopings of 10¹⁷ to 10²¹ per cm³ that give the coefficient the carriers' own sign, and leave the Fermi level within 0.5 eV of the gap. At 600 and 900 K it is still rising at one of those limits. At 300 and 600 K its coefficient is under 100 μV/K in size, so the carriers' own conduction of heat would leave a poor thermoelectric.", "The remaining notes are on the crystal's structure and ground state.", "The crystal lies 11 meV per atom above another structure of this formula, a measured one (COD 9008845) in space group F-43m.", "At its size, the gap in r²SCAN is typically 20 to 40% too narrow, by our tests, and can be under half the real one."]}, "run_times": {"this_property": ["r²SCAN+SOC single point with band energies, 6 runs (4 atoms, 320 k-points): from 13 s (bands at 18 k-points) to 28 s (bands at 75 k-points) on 4 vCPUs, summing to 1.8 min.", "Gaussian-process model of a hybrid's correction to the bands, 3 runs: 1 to 2 s each on 4 vCPUs (AMD EPYC), summing to 4 s.", "HSE06+SOC single point with band energies, 2 runs (4 atoms, 108 k-points, light settings): 66 s (bands at 15 k-points) and 73 s (bands at 19 k-points) on 16 vCPUs (AMD EPYC).", "BoltzTraP2, band interpolation and Boltzmann transport (4 atoms, 12 bands, 135 irreducible k-points): 27 s on 4 vCPUs (AMD EPYC).", "BoltzTraP2, band interpolation and search for valleys (4 atoms, 12 bands, 135 irreducible k-points): 23 s on 4 vCPUs (AMD EPYC).", "Together these used 48 vCPU-minutes."]}}